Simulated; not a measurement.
{"formula": "Zn2AlCr3Se8", "space_group": "R-3m", "property": "relaxed structure and formation energy", "method": {"name": "r²SCAN", "program": "dft", "known_error": "On compounds other than oxides and halides in our tests, it missed measured formation enthalpies by 0.06 eV per atom and volumes by 1.6% on average. Its competing phases and elements may have used any of our builds. Put on one zero, their energies agreed within 0.13 meV per atom in nine of ten, but about one magnetic run in fifty ended in another state."}, "notes": ["A learned potential took the relaxation's first steps, and DFT finished it. No distortion of lower symmetry was looked for, except any that an order of spins or orbitals brings, so the crystal may be unstable against one.", "The hull is built from a list of measured and predicted phases of these elements, in the same method. Most of those were relaxed by a learned potential and then loosely by DFT, which in a few left the potential's cell as it was.", "In our tests the cohesive energies of 22 transition metals missed by 0.4 eV per atom on average, and a compound carries its elements' errors in proportion.", "A label such as Se1 counts that element's sites, in the structure's order.", "Our list of phases has no other structure of this formula, so none was compared.", "Its gap is called direct or indirect in the zone of the magnetic cell, which is twice as large as the crystal's primitive cell and folds its bands.", "r²SCAN can choose the wrong magnetic order, or give one to a crystal that really has none."], "caution": "Some of these results are doubtful; see the notes after them.", "structure": {"cell": {"a": 7.462, "c": 18.253}, "sites": [["Zn", "6c", 0, 0, 0.3758], ["Al", "3a", 0, 0, 0], ["Cr", "9d", 0.5, 0, 0.5], ["Se", "6c", 0, 0, 0.2409], ["Se", "18h", 0.1542, 0.8458, 0.0866]], "relaxed_in": "r²SCAN", "before_relaxation": {"source": "a calculated one, made by putting other elements into a structure from the Materials Project or the Crystallography Open Database and relaxing it with the learned potential PET-OMat", "space_group": "R-3m", "cell": {"a": 7.508, "c": 18.398}, "sites": [["Zn", "6c", 0, 0, 0.3748], ["Al", "3a", 0, 0, 0], ["Cr", "9d", 0.5, 0, 0.5], ["Se", "6c", 0, 0, 0.2393], ["Se", "18h", 0.1535, 0.8465, 0.0871]]}}, "values": {"formation_energy_eV_per_atom": -0.893, "energy_above_hull_meV_per_atom": 6, "cohesive_energy_eV_per_atom": 3.55, "band_gap_eV": 1.33, "gap_is_direct": false, "least_direct_gap_eV": 1.36, "density_g_per_cm3": 5.35, "volume_Å3_per_atom": 20.96, "magnetic_order": "antiferromagnetic", "kind_of_order_is_decided_in_this_method": true, "net_moment_μB_per_formula_unit": 0.0, "dimensions_of_bonding": 3, "is_polar": false, "nearest_neighbours_Å": {"Zn–Se": 2.45, "Al–Se": 2.54, "Cr–Se": 2.54}, "neighbours": {"Zn": "4 Se (3 at 2.45 and 1 at 2.46 Å) [ZnSe₄ tetrahedron]", "Al": "6 Se at 2.54 Å [AlSe₆ octahedron, angles 85 to 95°]", "Cr": "6 Se at 2.54 Å [CrSe₆ octahedron, angles 85 to 95°]", "Se1": "1 Zn at 2.46 Å and 3 Cr at 2.54 Å", "Se2": "1 Zn at 2.45 Å, 2 Cr at 2.54 Å and 1 Al at 2.54 Å"}, "shortest_distances_of_other_pairs_Å": {"Al–Cr": 3.73, "Cr–Cr": 3.73}, "lowest_mixture_of_other_formulas": [{"formula": "ZnCr2Se4", "space_group": "Fd-3m", "share_of_atoms": 0.75, "formation_energy_eV_per_atom": -0.869, "structure_is_from": "the Materials Project"}, {"formula": "ZnAl2Se4", "space_group": "I-4", "share_of_atoms": 0.25, "formation_energy_eV_per_atom": -0.991, "structure_is_from": "the Materials Project"}], "energy_above_that_mixture_meV_per_atom": 6}, "notes_on_the_results": {"notes": ["Through its 4 Se, Zn shares corners with 3 Al and 9 Cr. Through its 6 Se, Al shares edges with 6 Cr, and corners with 6 Zn. Through its 6 Se, Cr shares edges with 2 Al and 4 Cr, and corners with 6 Zn.", "The formation energy is relative to hcp Zn, fcc Al, antiferromagnetic bcc Cr and trigonal Se.", "Without a U, the gap in r²SCAN of a compound with moments on an open d shell can be several times too narrow."]}, "run_times": {"relaxation_and_ground_state": ["r²SCAN single point, 6 runs (14 atoms): from 10 s (4×4×4 k-mesh, light settings) to 28 s (128 k-points, spin-polarised) on 4 vCPUs (AMD EPYC), summing to 2.1 min.", "r²SCAN single point, 6 runs (28 atoms, spin-polarised): from 14 s (64 k-points) to 21 s (32 k-points, light settings) on 16 vCPUs (AMD EPYC), summing to 1.8 min.", "r²SCAN relaxation (14 atoms, 4×4×4 k-mesh, spin-polarised, 5 steps): 12 s on 16 vCPUs (AMD EPYC).", "r²SCAN single point with band energies, 2 runs (28 atoms, 64 k-points, spin-polarised): 28 s (bands at 19 k-points) and 29 s (bands at 26 k-points) on 16 vCPUs (AMD EPYC).", "Together these used 55 vCPU-minutes."]}}